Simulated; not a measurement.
{"formula": "BaNbSbO6", "space_group": "P-31c", "property": "band gap", "method": {"name": "HSE06, without phonons or spin–orbit coupling, but for the values that name the coupling", "program": "dft"}, "notes": ["The change that spin–orbit coupling makes to the gap is from HSE06 made self-consistent with it."], "structure": {"cell": {"a": 5.368, "c": 11.401}, "sites": [["Ba", "2b", 0, 0, 0], ["Nb", "2c", "1/3", "2/3", 0.25], ["Sb", "2d", "2/3", "1/3", 0.25], ["O", "12i", 0.0012, 0.393, 0.6523]], "relaxed_in": "r²SCAN", "starting_structure": "a calculated one from the Alexandria database"}, "values": {"band_gap_eV": 4.21, "gap_type": "direct", "valence_top_at": "Γ", "conduction_bottom_at": "Γ", "least_direct_gap_eV": 4.21, "band_gap_with_spin_orbit_eV": 4.2, "least_direct_gap_with_spin_orbit_eV": 4.2}, "ground_state": {"method": "r²SCAN", "program": "dft", "energy_above_hull_meV_per_atom": 47, "band_gap_eV": 3.15, "band_gap_with_spin_orbit_eV": 3.14, "magnetic_order": "none"}, "notes_on_the_results": {"on_the_method": {"known_error": "In our tests on 35 oxides of early transition metals to which it gave over 4 eV, HSE06's gap was always wider than the measured one, mostly an edge of absorption, by 1.0 eV on average."}}, "run_times": {"this_property": ["HSE06 single point, 2 runs (18 atoms): 17 s (32 k-points) and 17 s (18 k-points) on 16 vCPUs (AMD EPYC).", "HSE06+SOC single point (18 atoms, 18 k-points): 74 s on 16 vCPUs (AMD EPYC).", "Together these used 29 vCPU-minutes."]}}